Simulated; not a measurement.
{"formula": "Nd4Si2O7Se3", "space_group": "I4_1/amd", "property": "relaxed structure and formation energy", "method": {"name": "r²SCAN", "program": "our DFT code", "known_error": "On compounds of trivalent lanthanides with 4f in the core in our tests, it missed measured volumes by 1.5% and five formation enthalpies by 0.1 eV per atom on average. Its competing phases and elements may have used any of our builds. Put on one zero, their energies agreed within 0.13 meV per atom in nine of ten, but about one magnetic run in fifty ended in another state."}, "notes": ["A learned potential took the relaxation's first steps, and DFT finished it. No distortion of lower symmetry was looked for, except any that an order of spins or orbitals brings, so the crystal may be unstable against one.", "The hull is built from a list of measured and predicted phases of these elements, in the same method. Most of those were relaxed by a learned potential and then loosely by DFT, which in a few left the potential's cell as it was.", "A label such as Nd1 counts that element's sites, in the structure's order.", "Our list of phases has no other structure of this formula, so none was compared.", "Nd is calculated as trivalent, with its 4f electrons held in the core, so their moment and levels are left out. Its PAW file is pslibrary's, regenerated with an added f projector that was set by agreement with VASP.", "Holding 4f in the core leaves false steps in formation energy from one lanthanide to the next. In our tests against measurement, and relative to La₂O₃, the sesquioxides in plain r²SCAN are bound too weakly by 0.4 eV for each Pr, 0.25 for Nd and 0.1 for Sm, and too strongly by up to 0.1 for Tb to Er and 0.2 for Tm. Gd's and Lu's, with 4f in the valence, are 0.15 and 0.2 too weak on that scale. The steps are smaller in alloys. The energy above the hull mostly cancels these steps. A frozen 4f shell overstates the lanthanides' contraction. In our r²SCAN tests against measured cells, insulators' volumes were typically 2% too large with Pr or Nd and 1 to 2% too small with Dy to Tm, against 0.5% too large with Y, La or Lu.", "The gap in r²SCAN is usually too narrow, but the 4f levels that are left out, above all Pr's and Tb's, can really lie inside a wide gap, and make the real one narrower still."], "values": {"formation_energy_eV_per_atom": -3.089, "energy_above_hull_meV_per_atom": 0, "band_gap_eV": 2.84, "gap_is_direct": false, "least_direct_gap_eV": 2.87, "density_g_per_cm3": 6.13, "volume_Å3_per_atom": 16.62, "magnetic_order_without_4f_moments": "none", "dimensions_of_bonding": 3, "is_polar": false, "nearest_neighbours_Å": {"Si–O": 1.63, "Nd–O": 2.39, "Nd–Se": 2.95}, "neighbours": {"Nd1": "6 O (2 at 2.51, 2 at 2.52 and 2 at 2.65 Å) and 3 Se (1 at 2.95 and 2 at 3.00 Å)", "Nd2": "3 O (1 at 2.39 and 2 at 2.50 Å) and 5 Se (1 at 2.97, 2 at 2.99 and 2 at 3.46 Å) [1 more O at 3.25 Å]", "Si": "4 O (2 at 1.63, 1 at 1.64 and 1 at 1.65 Å) [SiO₄ tetrahedron, angles 103 to 122°]", "O1": "2 Si at 1.64 Å (133° apart)", "O2 and O3": "1 Si at 1.63 to 1.65 Å and 3 Nd at 2.39 to 2.65 Å", "Se1 and Se2": "4 Nd at 2.95 to 2.97 Å", "Se3": "6 Nd (2 at 2.99, 2 at 3.00 and 2 at 3.46 Å)"}, "shortest_distances_of_other_pairs_Å": {"Si–Si": 3.01, "Nd–Si": 3.26, "Nd–Nd": 3.83}, "lowest_mixture_of_other_formulas": [{"formula": "Nd2SiO4Se", "space_group": "Pbcm", "share_of_atoms": 0.75, "formation_energy_eV_per_atom": -3.277, "structure_is_from": "the Materials Project"}, {"formula": "Nd2Se3", "space_group": "Pnma", "share_of_atoms": 0.156, "formation_energy_eV_per_atom": -2.213, "structure_is_by_analogy": true}, {"formula": "SiO2", "space_group": "P3_221", "share_of_atoms": 0.094, "formation_energy_eV_per_atom": -3.021, "structure_is_from": "the Materials Project"}], "energy_above_that_mixture_meV_per_atom": -2}, "structure": {"origin_choice": 2, "cell": {"a": 12.124, "c": 14.471}, "sites": [["Nd", "16g", 0.1723, 0.4223, 0.875], ["Nd", "16h", 0, 0.0098, 0.334], ["Si", "16h", 0, 0.1258, 0.0938], ["O", "8e", 0, 0.25, 0.1393], ["O", "16h", 0, 0.0242, 0.1695], ["O", "32i", 0.1177, 0.1093, 0.0412], ["Se", "4a", 0, 0.75, 0.125], ["Se", "4b", 0, 0.25, 0.375], ["Se", "16f", 0.3535, 0, 0]], "relaxed_in": "r²SCAN", "before_relaxation": {"source": "a calculated one from the Materials Project", "space_group": "I4_1/amd", "origin_choice": 2, "cell": {"a": 12.196, "c": 14.542}, "sites": [["Nd", "16g", 0.1725, 0.4225, 0.875], ["Nd", "16h", 0, 0.0105, 0.3338], ["Si", "16h", 0, 0.126, 0.0936], ["O", "8e", 0, 0.25, 0.1403], ["O", "16h", 0, 0.0238, 0.1694], ["O", "32i", 0.1185, 0.1094, 0.0411], ["Se", "4a", 0, 0.75, 0.125], ["Se", "4b", 0, 0.25, 0.375], ["Se", "16f", 0.354, 0, 0]]}}, "notes_on_the_results": {"notes": ["Through its 6 O and 3 Se, Nd1 shares faces with 6 Nd, edges with 2 Nd and 2 Si, and corners with 3 Nd and 2 Si. Through its 3 O and 5 Se, Nd2 shares faces with 6 Nd, an edge with 1 Nd, and corners with 9 Nd and 3 Si. Through its 4 O, Si shares edges with 2 Nd, and corners with 5 Nd and 1 Si (Si–O–Si 133°).", "The formation energy is relative to double hcp Nd, diamond Si, O₂ molecules and trigonal Se.", "The relaxed crystal is itself among the listed phases, one from the Materials Project, and the Materials Project or the COD lists a sample in its space group.", "No moments survive from a start with parallel spins.", "The band gap is indirect, from Γ to a point near k = (0.31, 0.31, 0). At their nearest, the two edges' k-points lie 0.22 Å⁻¹ apart. The least direct gap lies at Γ. Here k is in the reciprocal axes of the conventional cell."]}, "run_times": {"relaxation_and_ground_state": ["The learned potential PET-OMat, first guess at the structure, which DFT may not use (64 atoms): 12 s on 4 vCPUs (AMD EPYC).", "Our DFT code, r²SCAN single point, 2 runs (64 atoms): 22 s (45 k-points) and 23 s (2×2×2 k-mesh, spin-polarised) on 16 vCPUs (AMD EPYC).", "Our DFT code, r²SCAN relaxation (64 atoms, 2×2×2 k-mesh, 5 steps): 15 s on 16 vCPUs (AMD EPYC).", "Our DFT code, r²SCAN single point with band energies, 3 runs (64 atoms, 2×2×2 k-mesh): from 18 s (bands at 11 k-points) to 40 s (bands at 33 k-points) on 16 vCPUs (AMD EPYC), summing to 88 s.", "Together these used 40 vCPU-minutes."]}}